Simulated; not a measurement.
{"formula": "Zn2P2O7", "space_group": "C2/m", "property": "point defect", "of": {"defect": "Cl on O's site", "site": ["O", "8j", 0.2224, 0.153, 0.222]}, "method": {"name": "r²SCAN supercell at one k-point, searched from several starting structures in PBEsol, corrected for its size, and set against HSE06's band edges", "program": "VASP 6.6.1, with our DFT code for the band edges and the permittivity, and pydefect 0.10.1 for the correction", "known_error": "Twenty donors' levels were 0.15 eV from measured ones on average, but the seven deeper than 0.1 eV were 0.4 off and the worst 1.4; formation energies were 0.5 eV off for Schottky and Frenkel pairs, nearly all in halides, and a like calculation of neutral oxygen vacancies was 0.8 eV off."}, "notes": ["Only the nearest neighbours are listed, so longer bonds may be left out.", "The remaining notes are on the crystal's structure and ground state.", "A real form can lie above another if it is made at high pressure or temperature. DFT can also misrank two forms, as r²SCAN puts rutile above anatase, and hcp Co above bcc.", "The gap in r²SCAN is typically 20 to 30% too narrow, by our tests."], "caution": "Some of these results are doubtful; see the notes after them.", "values": {"stable_charges": null, "transition_levels": null, "formation_energy_with_fermi_level_at_valence_band_top_eV": null, "formation_energy_with_fermi_level_in_mid_gap_eV": null}, "structure": {"cell": {"a": 6.563, "b": 8.263, "c": 4.513, "beta": 104.86}, "sites": [["Zn", "4g", 0, 0.3094, 0], ["P", "4i", 0.2157, 0, 0.4071], ["O", "2c", 0, 0, 0.5], ["O", "4i", 0.382, 0, 0.7136], ["O", "8j", 0.2224, 0.153, 0.222]], "relaxed_in": "r²SCAN", "starting_structure": "a calculated one from the Materials Project"}, "ground_state": {"method": "r²SCAN", "program": "our DFT code", "energy_above_hull_meV_per_atom": 10, "magnetic_order": "none"}, "notes_on_the_results": {"notes": ["Charges from +1 to −1 were calculated, in a supercell of 88 atoms whose images lie 9.7 Å apart. There, at one k-point, VASP relaxed nine defect structures with PBEsol, and then, with r²SCAN, the best at each charge that the defect held. A relaxation stops, often at its first step in the second functional, once it is predicted to gain under 4 meV more in the first or 8 meV in the second, and that gain is counted. One that runs out of steps may have up to 50 meV left. The size correction (after Kumagai and Oba) uses a static permittivity of 8 to 27 by axis. Of three sites it is on the one that is lowest at a charge of +1, by 0.50 and 0.81 eV in PBEsol. Its other charges were started only there, and on another site its levels may differ.", "The band edges are HSE06's, by our DFT code, 5.9 eV apart. Aligned by the mean electrostatic potential, HSE06's valence-band top lies 0.95 eV below r²SCAN's, and its conduction-band bottom 0.44 eV above r²SCAN's, whose gap is 4.54 eV with the supercell's settings. Unless it is said below, a deep level stays put while those edges move, so its depth changes by that edge's shift.", "The defect's levels aren't settled, since at a charge of 0 and −1 the whole cell rearranged. Started from the same rearrangement, the perfect supercell gains nothing that matters in PBEsol, so the rearrangement is the defect's own, and reaches too far for this cell.", "The study goes on without counting those runs of the defect, so none of the numbers below is settled. That leaves no calculated state at a charge of −1, though one there may be stable. It may lie far lower, so any formation energy below may be far too high, and any charge beyond those that were calculated is a guess. As the Fermi level rises through the gap, the defect's charge goes from +1 to 0. (+1/0) lies 3.69 eV above the valence-band top and 2.24 eV below the conduction-band bottom: its electron traps itself on and around one P (one with 1 Cl and 3 O neighbours). That comes from the closed shell's own orbital, counted from the band edge, which avoids the self-interaction that spreads such a carrier. This level moves with that edge, so HSE06's shift is no part of its depth. In our tests a carrier that spreads this far over its neighbours came out 0.2 to 0.3 eV too deep in a cell of the usual size.", "At a charge of +1, it has 1 P at 2.04 Å and 1 Zn at 2.37 Å, where O had 1 P at 1.52 Å and 1 Zn at 2.01 Å. At a charge of 0 the defect has the trapped electron. 32% of its orbital is on one P, with 26% on one Cl and 29% in all on three O nearby. The P's 3 bonds to O, of 1.49 to 1.52 Å, lengthen by between 0.03 and 0.07 Å, and its bond to Cl, of 2.04 Å, lengthens by 0.39 Å. At one O, the angle between its two bonds closes from 164° to 131°.", "Formation energy, not settled: 1.73 eV with the Fermi level in mid-gap (−1.24 eV at the valence-band top and 2.45 eV at the conduction-band bottom), under the conditions of growth that favour the defect most, with chemical potentials, counted from the elements at 0 K, of −1.66 eV for Cl and −3.16 eV for O, in equilibrium with solid ZnP₂O₆ from the Materials Project, solid ZnCl₂ from the Materials Project and solid ZnP₂ from the Materials Project. Where the energy is below zero, the defect would form until it had moved the Fermi level.", "At a charge of 0 the defect can capture a hole from the valence-band top, which frees 3.69 eV. Its luminescence isn't settled, since its levels aren't, so these numbers are only for information. The atoms then move, by 8.0 amu^½ Å in mass-weighted distance, and give 2.43 eV to phonons, so the emission peaks at 1.26 eV. Of that relaxation, 0.44 eV is the correction for the cell's size, mostly for the ions' polarisation beyond it. The motion and its forces are only those within the cell. By the forces that set off that motion, the phonons' mean energy is 46 meV, and so the Huang–Rhys factor is 53. That makes the band 0.78 eV wide at half its height in the cold, and 0.93 eV at 300 K. The two states' parabolas cross 0.16 eV up, which is the classical barrier to capture without light. Any error in HSE06's gap passes into these energies.", "At a charge of 0 and −1 at least one starting structure didn't settle, or rearranged the whole cell, and is left out.", "These further numbers aren't settled. States at a charge of 0 and −1 aren't counted, since the whole cell rearranged. If they are counted, then by r²SCAN's own states, at +1, 0 and −1, without the trapped one, (+1/−1) lies 2.50 eV below the conduction-band bottom, and the uncounted state at a charge of 0 misses being stable by 0.63 eV.", "The remaining notes are on the crystal's structure and ground state.", "The crystal lies 10 meV per atom above another structure of this formula, one from the Materials Project in space group Pbcm."]}, "run_times": {"this_property": ["Our DFT code, r²SCAN single point (11 atoms, 80 k-points): 6 s on 4 vCPUs (Intel Xeon).", "Our DFT code, HSE06 single point with band energies (11 atoms, 48 k-points, bands at 1 k-point): 12 s on 16 vCPUs (Intel Xeon).", "Our DFT code, r²SCAN single point with band energies (11 atoms, 192 k-points, bands at 4 k-points): 8 s on 4 vCPUs (Intel Xeon).", "Our DFT code, r²SCAN DFPT Γ-point phonons, permittivity and Born charges with their ground state (11 atoms, 80 k-points): 1.7 min on 16 vCPUs (Intel Xeon).", "pydefect, finite-size charge corrections, 12 runs: 2 to 5 s each on 4 vCPUs (Intel Xeon), summing to 33 s.", "Its runs, timed or not, include those on the perfect crystal, and any on an element, but not those behind its hull of competing phases."]}}